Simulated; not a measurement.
{"formula": "Li2TiOsO6", "space_group": "R3", "property": "plasma frequency and Fermi velocity", "method": {"name": "r²SCAN", "program": "The DFT code and BoltzTraP2 26.3.1", "known_error": "In our tests on 28 metals, its plasma frequencies missed the measured ones by 13% in the median and were mostly too high, most of all in the magnets Fe and FeSn, at 1.7 and 2.6 times the measured."}, "notes": ["BoltzTraP2 interpolated the bands from 1378 irreducible k-points. The sums over the Fermi surface are at 300 K, without spin–orbit coupling, averaged over magnetic domains. The plasma frequency is Drude's, unscreened. All electrons are taken to have one mean free path λ, which isn't calculated. Correlations that make electrons heavier are left out.", "These are the figures of the magnetic order that is given, and can change much with that order.", "The remaining notes are on the crystal's structure and ground state.", "Without a U, r²SCAN can turn an insulating oxide or halide with moments into a metal.", "The magnetic orders were compared without spin–orbit coupling, which is strong on Os, and can change which is lowest.", "r²SCAN can give a metal moments that are too large, or that the real one lacks, and can choose the wrong order."], "caution": "The crystal's structure or ground state is in some doubt; see the notes after the results.", "values": {"plasma_frequency_eV": 1.69, "rms_fermi_velocity_1e5_m_per_s": 1.94, "resistivity_times_mean_free_path_1e-16_ohm_m2": 35.0, "lowest_plasma_frequency_eV": 1.35, "highest_plasma_frequency_eV": 2.23, "resistivity_times_mean_free_path_along_best_axis_1e-16_ohm_m2": 21.0, "resistivity_times_mean_free_path_along_worst_axis_1e-16_ohm_m2": 52.4}, "structure": {"cell": {"a": 5.04, "c": 13.353}, "sites": [["Li", "3a", 0, 0, 0], ["Li", "3a", 0, 0, 0.5002], ["Ti", "3a", 0, 0, 0.2174], ["Os", "3a", 0, 0, 0.714], ["O", "9b", 0.0008, 0.3816, 0.458], ["O", "9b", 0.0522, 0.7091, 0.2929]], "relaxed_in": "r²SCAN", "starting_structure": "a calculated one, made by putting other elements into a structure from the Materials Project or the Crystallography Open Database and relaxing it with the learned potential PET-OMat"}, "ground_state": {"method": "r²SCAN", "program": "dft", "energy_above_hull_meV_per_atom": 37, "magnetic_order": "antiferromagnetic", "kind_of_order_is_decided_in_this_method": false}, "notes_on_the_results": {"notes": ["The plasma frequency is 1.35 eV in the ab plane and 2.23 along c, with a root mean square of 1.69. On their own k-mesh, these sums have 0.29 states per eV and atom at the Fermi level.", "The resistivity times λ is 52.4 × 10⁻¹⁶ Ω m² in the ab plane and 21.0 along c, with a harmonic mean of 35.0.", "The remaining notes are on the crystal's structure and ground state.", "The magnetic order is undecided, since the states that were compared may fill their orbitals differently.", "In its magnetic order, a distortion shifts atoms by up to 0.01 Å, which is averaged out in the structure that is given."]}, "run_times": {"this_property": ["r²SCAN single point with band energies, 6 runs (20 atoms, 500 k-points, spin-polarised): from 1.8 min (bands at 217 k-points) to 4.1 min (bands at 573 k-points) on 16 vCPUs (Intel Xeon), summing to 16 min.", "BoltzTraP2, band interpolation and Boltzmann transport, 3 runs (20 atoms, 8 bands): from 3 s (217 irreducible k-points) to 10 s (1,378 irreducible k-points) on 4 vCPUs (AMD EPYC), summing to 18 s.", "Together these used 4.2 vCPU-hours."]}}